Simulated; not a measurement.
{"formula": "Sr2ErMoO6", "space_group": "P2_1/c", "property": "lattice thermal conductivity", "of": {"temperature_K": 300}, "method": {"name": "the phonons' Boltzmann equation with three-phonon, four-phonon and isotope scattering but none by spins, and wave-like tunnelling between branches, on forces from r²SCAN+U", "program": "Our DFT code, phono3py 4.13 and FourPhonon 1.3, with our own scripts for the force constants", "known_error": "Our test against measurement left out runs that failed such a check."}, "notes": ["The crystal is taken as perfectly ordered, and any mixing of its elements on one kind of site, as in a solid solution, would usually lower the conductivity, and greatly if their masses differ widely.", "The forces are those of the ferromagnetic state that was calculated, at 0 K. Heat that the spins carry is left out, and so is their scattering of phonons. That scattering would lower the lattice's part, above all where the spins are disordered. In our test at 300 K, MnF₂, MnO and MnTe, and NiO and Fe₂O₃ with a U, came out at 0.7 to 1.4 times their measured conductivities, but Cr₂O₃ at 3.4 times.", "The 4f levels of Er, which scatter phonons and hold heat in a real crystal, are left out.", "An element's sites are numbered in the order in which the structure lists them.", "Wavevectors q are in the reciprocal axes of the conventional cell.", "Our tests of these vibrations against measurement had no crystal with a partly filled 4f shell in the core.", "The remaining notes are on the crystal's structure and ground state.", "Er is calculated as trivalent, with its 4f electrons held in the core, so their moment and levels are left out. Its PAW file is pslibrary's, regenerated with an added f projector that was set by agreement with VASP.", "The gap in r²SCAN+U may be too narrow, but a U on Mo or W can also open a gap in a crystal that is really a metal.", "r²SCAN+U can choose the wrong magnetic order, or give one to a crystal that really has none.", "A U can give moments to a compound with one d electron that really has none, as it does the metal SrVO₃, and VO₂, whose ions really pair."], "caution": "Some of these results are doubtful; see the notes after them.", "structure": {"cell": {"a": 5.75, "b": 5.797, "c": 10.004, "beta": 124.53}, "sites": [["Sr", "4e", 0.2561, 0.0351, 0.7522], ["Er", "2a", 0, 0, 0], ["Mo", "2d", 0.5, 0, 0.5], ["O", "4e", 0.1916, 0.018, 0.2622], ["O", "4e", 0.2623, 0.6907, 0.0329], ["O", "4e", 0.3426, 0.2191, 0.0389]], "relaxed_in": "r²SCAN+U (U = 2.7 eV on Mo)", "starting_structure": "a calculated one from the Materials Project"}, "values": {"conductivity_W_per_m_K": null}, "ground_state": {"method": "r²SCAN+U", "program": "our DFT code", "energy_above_hull_meV_per_atom": 0, "magnetic_order_without_4f_moments": "ferromagnetic"}, "notes_on_the_results": {"notes": ["Those differ slightly, which adds to the error of any difference between the runs, and can by itself fail a check.", "The conductivity isn't settled, since the fitted force constants miss the cubic forces by 33.4%, where the limit is 25%. That is a failure of the fit, which in a magnet or a metal can come of the electrons changing their state as the atoms move.", "The solution itself came to 3.07 W/(m K), as a mean over directions. That and the figures below may be far off, and count as no values. The force constants were fitted to the forces in 68 randomly displaced supercells, with Born charges found by perturbation theory in our DFT code with PBEsol+U, on the crystal as relaxed in that, with a U of 4.38 eV on Mo.", "By direction, the solution came to 2.99 W/(m K) along a, 2.78 along b and 3.15 along c, and its principal values are 2.78, 2.95 and 3.47. The lowest lies along b.", "The heat capacity is 2.49 MJ/(m³ K). In displacements as large as classical thermal motion's, the cubic forces are 17% of the harmonic ones. The strongest bonds set that figure, which says little of a loosely held atom. Over all the modes, most of which carry little heat, the phonons' widths are on average 3.4% of their frequencies. Four-phonon collisions make 5% of the scattering of those that carry the heat.", "Half of the heat is carried by phonons below 59 cm⁻¹, and nine tenths below 162, in a spectrum that reaches 789. Half is carried by free paths of over 24 nm, in modes that hold 0.54% of the heat capacity. Half is carried by phonons that are faster than 2.7 km/s, and half by those that live longer than 7.0 ps. These medians follow whichever modes still carry the heat, so more scattering can raise them.", "By frequency, in steps of 50 cm⁻¹ from zero, the shares of the heat are 44, 30, 14, 5, 2 and 1%, with 4% above 300. By branch, counted from the lowest at each wavevector, the first 6 carry 21, 18, 27, 2, 3 and 1%, and the other 54 together 27%.", "These are the 8 modes with the largest shares of the heat on this mesh of 315 wavevectors, each with its number of equivalent wavevectors, its frequency, speed and lifetime, and their joint share: branch 3 at q = (1/9, 0, 0), ×2, 47 cm⁻¹, 5.8 km/s, 24 ps, 5.1%; branch 3 at q = (1/9, 0, −1/5), ×2, 44 cm⁻¹, 5.8 km/s, 22 ps, 4.4%; branch 3 at q = (0, 1/7, 1/5), ×4, 68 cm⁻¹, 5.5 km/s, 9.4 ps, 3.3%; branch 3 at q = (0, 1/7, 0), ×2, 46 cm⁻¹, 5.3 km/s, 15 ps, 3.2%; branch 3 at q = (0, 0, 1/5), ×2, 50 cm⁻¹, 5.9 km/s, 14 ps, 3.2%; branch 3 at q = (1/9, 1/7, −1/5), ×4, 66 cm⁻¹, 5.5 km/s, 8.8 ps, 3.1%; branch 1 at q = (0, 0, 1/5), ×2, 26 cm⁻¹, 3.2 km/s, 41 ps, 2.8%; branch 3 at q = (1/9, 1/7, 0), ×4, 68 cm⁻¹, 5.3 km/s, 6.8 ps, 2.2%. The modes nearest Γ also stand for the longer waves that the mesh misses, so their shares, and those of the lowest frequencies, depend on the mesh.", "It would be 5% higher without four-phonon scattering, the same with one isotope of each element, and the same by relaxation times, which treat every collision as resisting the flow. Tunnelling between modes gives 16% of it, or 0.48 W/(m K), which is left out of the shares of the heat above. Our own correction for the longest sound waves, which phono3py's mesh samples poorly, gives 15% of the conductivity. In grains of 100 nm, whose walls scatter every phonon, it is 2.38 W/(m K), or 78% as much. That includes 0.48 W/(m K) of tunnelling, which was calculated again with the walls' scattering added to the modes' widths. Of the heat in those grains, tunnelling aside, half is carried below 68 cm⁻¹ and nine tenths below 198, and the lowest three branches carry 56%. With tunnelling, the conductivity within such a grain is 2.31 W/(m K) along a, 2.25 along b and 2.41 along c. Tunnelling isn't calculated again for the mean values without four-phonon scattering and with one isotope of each element, but is held at 0.48 W/(m K).", "By the fitted force constants, the lowest optical mode at Γ is 86 cm⁻¹, moving the atoms mostly along b, with 47% of its kinetic energy on Er and 46% on Sr; and the lowest mode of the waves that double the cell, at q = (1/2, 1/2, 1/2), is 60 cm⁻¹, with 53% of its kinetic energy on Sr, 22% on Er, 13% on O (10% on O1) and 11% on Mo. A mode can be low because its atoms are heavy, so these shares needn't show which atom is held most loosely.", "A separate calculation of its harmonic spectrum, by frozen waves, found no imaginary mode at its own wavevectors."]}, "run_times": {"this_property": ["Drawing of randomly displaced supercells: 2 s on 4 vCPUs (AMD EPYC).", "Our DFT code, r²SCAN+U single point, 68 runs (spin-polarised): from 36 s (60 atoms, 6 k-points) to 4.4 min (100 atoms, 6 k-points) on 16 vCPUs (AMD EPYC), summing to 1.9 h.", "Our DFT code, r²SCAN+U single point, 5 runs (spin-polarised): from 4.0 min (80 atoms, 6 k-points) to 13 min (100 atoms, 2×2×2 k-mesh) on 16 vCPUs (AMD EPYC), summing to 42 min.", "Our DFT code, r²SCAN+U single point (100 atoms, 6 k-points, spin-polarised): 4.3 min on 32 vCPUs (Intel Xeon).", "Our DFT code, PBEsol+U single point, 4 runs (20 atoms, spin-polarised): from 11 s (24 k-points, light settings) to 39 s (36 k-points) on 4 vCPUs (AMD EPYC), summing to 96 s.", "Our DFT code, PBEsol+U single point, 2 runs (20 atoms, spin-polarised): 28 s (150 k-points) and 41 s (192 k-points) on 16 vCPUs (AMD EPYC).", "Our DFT code, PBEsol+U search for the lowest filling of the orbitals, 2 runs (20 atoms, spin-polarised, light settings): 10 s (12 k-points) and 2.5 min (8 k-points) on 4 vCPUs (AMD EPYC).", "Our DFT code, PBEsol+U relaxation (20 atoms, 72 k-points, spin-polarised, 7 steps): 77 s on 16 vCPUs (AMD EPYC).", "Our DFT code, PBEsol+U single point with band energies, 3 runs (20 atoms, 150 k-points, spin-polarised): from 31 s (bands at 35 k-points) to 60 s (bands at 162 k-points) on 16 vCPUs (AMD EPYC), summing to 2.0 min.", "Our DFT code, PBEsol+U DFPT permittivity and Born charges with their ground state (20 atoms, 90 k-points, 360-point k-mesh for the field's response in a reduced basis, spin-polarised): 6.6 min on 16 vCPUs (AMD EPYC).", "phono3py and FourPhonon, phonon Boltzmann transport with three-phonon scattering and randomly sampled four-phonon processes, after a fit of force constants to given forces (20 atoms, 315 three-phonon q-points): 6.0 min on 16 vCPUs (AMD EPYC).", "Together these used 49 vCPU-hours."]}}